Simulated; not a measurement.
{"formula": "AlICl6", "space_group": "P2_1", "property": "point defect", "of": {"defect": "interstitial Cl"}, "method": {"name": "r²SCAN+rVV10 supercell at one k-point, searched from several starting structures in PBEsol, corrected for its size, and set against HSE06's band edges", "program": "VASP 6.6.1, with our DFT code for the band edges and the permittivity, and pydefect 0.10.1 for the correction", "known_error": "This sort of defect wasn't checked systematically, but donors' levels deeper than 0.1 eV were 0.4 eV from measured ones on average, and anion vacancies' 0.6 eV; formation energies were 0.5 eV off for Schottky and Frenkel pairs, nearly all in halides, and a like calculation of neutral oxygen vacancies was 0.8 eV off."}, "notes": ["The remaining notes are on the crystal's structure and ground state.", "The gap of a halide in r²SCAN+rVV10 is typically 25 to 35% too narrow, by our tests.", "With spin–orbit coupling a gap in r²SCAN+rVV10 is usually too narrow, so it needn't be nearer the real one than the gap without."], "caution": "Some of these results are doubtful; see the notes after them.", "structure": {"cell": {"a": 6.052, "b": 10.849, "c": 6.981, "beta": 97.88}, "sites": [["Al", "2a", 0.0867, 0, 0.0215], ["I", "2a", 0.4856, 0.3422, 0.3062], ["Cl", "2a", 0.1888, 0.1272, 0.8224], ["Cl", "2a", 0.1932, 0.8138, 0.9521], ["Cl", "2a", 0.1998, 0.04, 0.315], ["Cl", "2a", 0.2005, 0.3868, 0.4915], ["Cl", "2a", 0.2778, 0.4924, 0.0007], ["Cl", "2a", 0.3053, 0.714, 0.4681]], "relaxed_in": "r²SCAN+rVV10", "starting_structure": "a measured one from the Crystallography Open Database"}, "values": {"host_band_gap_eV": 3.42, "stable_charges": [1, 0, -1], "transition_levels": [{"charges": "+1/0", "above_valence_band_eV": 1.24, "below_conduction_band_eV": 2.18}, {"charges": "0/-1", "above_valence_band_eV": 1.5, "below_conduction_band_eV": 1.92}], "formation_energy_with_fermi_level_at_valence_band_top_eV": {"+1": -0.02, "0": 1.22, "-1": 2.72}, "formation_energy_with_fermi_level_in_mid_gap_eV": 1.01, "growth_for_these_energies": {"chemical_potentials_from_elements_at_0_K_eV": {"Cl": -0.12}, "in_equilibrium_with": ["the phases into which the crystal would decompose, in its place", "I₂ gas at 1000 K and 1 bar", "solid AlCl₃ from the Materials Project"]}, "unpaired_electrons": {"+1": 0, "0": 1, "-1": 0}, "capture_of_a_carrier": {"charge_before": 0, "captures": "electron", "zero_phonon_line_eV": 1.92, "relaxation_energy_eV": 1.24, "mean_phonon_energy_meV": null, "huang_rhys_factor": null, "classical_barrier_to_nonradiative_capture_eV": null, "emission_peak_if_radiative_eV": 0.69, "emission_width_at_300_K_eV": 0.61}}, "ground_state": {"method": "r²SCAN+rVV10", "program": "our DFT code", "energy_above_hull_meV_per_atom": 9, "magnetic_order": "none"}, "notes_on_the_results": {"notes": ["From another starting structure this defect rearranged the whole cell, so a lower form exists, its energies are upper limits, and its levels may be wrong.", "Charges from +1 to −1 were calculated, in a supercell of 48 atoms whose images lie 9.8 Å apart. There, at one k-point, VASP relaxed nine defect structures with PBEsol, and then, with r²SCAN+rVV10, the best at each charge that the defect held. A relaxation stops, often at its first step in the second functional, once it is predicted to gain under 4 meV more in the first or 8 meV in the second, and that gain is counted. One that runs out of steps may have up to 50 meV left. The size correction (after Kumagai and Oba) uses a static permittivity of 4.1 to 7.1 by axis.", "Aligned by the mean electrostatic potential, HSE06's valence-band top lies 0.61 eV below r²SCAN+rVV10's, and its conduction-band bottom 0.29 eV above r²SCAN+rVV10's, whose gap is 2.52 eV with the supercell's settings. These values leave out spin–orbit coupling, which narrows the ground state's gap by 0.12 eV. Unless it is said below, a deep level stays put while those edges move, so its depth changes by that edge's shift.", "At a charge of −1, it has 1 Al at 2.37 Å and 1 I at 2.75 Å, and 2 Cl atoms have moved 1.1 to 1.2 Å away from it. At a charge of 0, with one unpaired electron and 53% of the atoms' spin on one I, it has 1 Cl at 2.02 Å, and one Cl atom has moved 1.2 Å off its site. At a charge of +1, it has 2 Cl at 2.11 to 2.44 Å, and one Cl atom has moved 1.0 Å away from it.", "By these energies the crystal can't form from Cl₂ and I₂ at 1000 K and 1 bar (−1.20 eV for Cl and −1.06 eV for I), so, of the growths that its competing phases allow, the one that needs the least of those gases is taken, whether or not it is the best. These energies put the crystal 9 meV per atom above its competing phases, which is within the functional's error, so the chemical potentials are those at which those phases coexist.", "At a charge of 0 the defect can capture an electron from the conduction-band bottom, which frees 1.92 eV. The atoms then rearrange, by 35.1 amu^½ Å in mass-weighted distance, and give 1.24 eV to phonons, so the emission peaks at 0.69 eV. Of that relaxation, 0.10 eV is the correction for the cell's size, mostly for the ions' polarisation beyond it. The motion and its forces are only those within the cell. An atom moves by 1.5 Å or more, so that distance is too long if a like site lies nearer. By the forces that set off that motion, the phonons' mean energy is 17 meV, and so the Huang–Rhys factor is 71. That makes the band 0.35 eV wide at half its height in the cold, and 0.61 eV at 300 K. The two states' parabolas cross 0.10 eV up, which is the classical barrier to capture without light. Any error in HSE06's gap passes into these energies. One pair of parabolas doesn't describe so long a move, so the phonons' energy, the Huang–Rhys factor and the barrier can't be trusted. The electron is taken from its band's edge, though by this method it first traps itself in this crystal, by 1.33 eV, which would lower the zero-phonon line by as much. In our tests in GaN, this method's emission peaks were 0.15 to 0.9 eV too low.", "At a charge of −1 at least one starting structure didn't settle, or rearranged the whole cell, and is left out.", "With the Fermi level less than 0.02 eV above the valence-band top, or less than 0.70 eV below the conduction-band bottom, its energy is below zero, so it would form until it had pushed the Fermi level back.", "Each charge's spin was chosen in PBEsol, at a k-point that splits degenerate levels, so a higher one may be the true one. Only a few of its possible places were calculated, so a lower one may have been missed. Only the nearest neighbours are listed, so longer bonds may be left out. HSE06 often makes so wide a gap too narrow, by a few tenths of an eV or, in the widest, by over 2 eV, so levels may lie further from one edge or both than is given, and one just inside the true gap may be missed. The edges' error also passes into the formation energies of charged states, and of those with a shallow or localised carrier."]}, "run_times": {"this_property": ["Our DFT code, r²SCAN single point (16 atoms, 24 k-points): 13 s on 4 vCPUs (Intel Xeon).", "Our DFT code, r²SCAN single point (16 atoms, 90 k-points): 26 s on 16 vCPUs (Intel Xeon).", "Our DFT code, r²SCAN single point with band energies (16 atoms, 24 k-points, bands at 79 k-points): 21 s on 16 vCPUs (Intel Xeon).", "Our DFT code, r²SCAN single point with band energies, 2 runs (16 atoms): 25 s (48 k-points, bands at 4 k-points) and 28 s (24 k-points, bands at 15 k-points) on 4 vCPUs (Intel Xeon).", "Our DFT code, HSE06 single point with band energies (16 atoms, 24 k-points, bands at 3 k-points): 2.2 min on 16 vCPUs (Intel Xeon).", "Our DFT code, r²SCAN DFPT Γ-point phonons, permittivity and Born charges with their ground state (16 atoms, 40 k-points, 192-point k-mesh for the field's response in a reduced basis): 22 min on 16 vCPUs (Intel Xeon).", "pydefect, finite-size charge corrections, 11 runs: 2 to 3 s each on 4 vCPUs, summing to 26 s.", "Its runs, timed or not, include those on the perfect crystal, and any on an element, but not those behind its hull of competing phases."]}}